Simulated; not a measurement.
{"formula": "Sr4Sn4O11", "space_group": "P1", "property": "spontaneous polarisation and its reversal", "method": {"name": "r²SCAN, by the Berry phase along a path from a relaxed non-polar structure, at 0 K", "program": "The DFT code, with our own scripts for that structure, the path, the branch and the barrier", "known_error": "In our tests on 22 ferroelectric phases, the polarisation at 0 K was typically 28% from the one measured at finite temperature and usually too high, by half or more in all five with barriers under 5 meV per atom. At worst it was 6.6 times the measured one in SrBi₂Ta₂O₉ and 3.5 times in Sn₂P₂S₆, or 1.9 and 2.3 times other published values, which we took up only after seeing those misses. No measurement tests the barrier or the field."}, "notes": ["The polarisation is the change from the reference, a non-polar structure halfway to the reversed crystal, on the one branch that the Berry phase follows over 7 points of a path from there to the crystal, which are interpolated and not relaxed. It is the charge that this route carries, and one that moves other atoms, or turns whole molecules, can give another size or the opposite sign.", "The components add as vectors along the cell's oblique axes, and so aren't projections.", "The reference was relaxed with its symmetry held, and is given with its own axes, origin and order of sites.", "The reference is the top of the path. Another route could be easier.", "The ideal field comes from the path's steepest slope of the energy against the polarisation, with the whole crystal turning over at once. Real crystals switch at far lower fields, by moving the walls between domains, if they don't break down first.", "Where a cation has a lone pair, as Pb, Bi and Sn can, r²SCAN can greatly overstate the polar distortion, as it did in PbTiO₃ and Sn₂P₂S₆.", "The values leave out spin–orbit coupling.", "The remaining notes are on the crystal's structure and ground state.", "The gap of an oxide of Zn, Cd, In or tetravalent Sn in r²SCAN is often half the real one."], "caution": "Some of these results are doubtful; see the notes after them.", "structure": {"cell": {"a": 5.747, "b": 5.7, "c": 8.214, "alpha": 89.32, "beta": 90.28, "gamma": 88.17}, "sites": [["Sr", "1a", 0, 0, 0], ["Sr", "1a", 0.005, 0.0402, 0.4917], ["Sr", "1a", 0.5056, 0.5621, 0.4919], ["Sr", "1a", 0.5125, 0.5194, 0.0011], ["Sn", "1a", 0.0113, 0.5227, 0.246], ["Sn", "1a", -0.0056, 0.5351, 0.747], ["Sn", "1a", 0.491, 0.0545, 0.7406], ["Sn", "1a", 0.5094, 0.0286, 0.2449], ["O", "1a", 0.0768, 0.531, -0.0051], ["O", "1a", 0.2262, 0.8054, 0.2761], ["O", "1a", 0.2371, 0.7741, 0.7084], ["O", "1a", 0.2952, 0.3114, 0.2906], ["O", "1a", 0.4427, 0.0465, 0.0028], ["O", "1a", 0.5812, -0.0035, 0.4863], ["O", "1a", 0.7291, 0.7407, 0.2074], ["O", "1a", 0.7179, 0.758, 0.7822], ["O", "1a", 0.8205, 0.2385, 0.7722], ["O", "1a", 0.7966, 0.2431, 0.2139], ["O", "1a", 0.9478, 0.5096, 0.4964]], "relaxed_in": "r²SCAN", "starting_structure": "a calculated one from the Open Quantum Materials Database"}, "values": {"spontaneous_polarisation_μC_per_cm2": 22.8, "switching_barrier_upper_bound_meV_per_atom": 31.1, "polar_well_depth_upper_bound_meV_per_atom": 31.1, "ideal_switching_field_upper_bound_MV_per_cm": 24.0, "its_components_along_the_axes_μC_per_cm2": {"a": -14.8, "b": 17.7, "c": -1.1}, "quanta_between_branches_μC_per_cm2": {"a": 34.2, "b": 34.0, "c": 48.9}, "shifts_along_the_polarisation_Å": {"Sr1": -0.03, "Sr2": 0.13, "Sr3": 0.2, "Sr4": -0.01, "Sn1": 0.04, "Sn2": 0.27, "Sn3": 0.09, "Sn4": 0.02, "O1": -0.2, "O2": 0.28, "O3": 0.12, "O4": 0.05, "O5": 0.38, "O6": -0.33, "O7": 0.01, "O8": 0.1, "O9": -0.35, "O10": -0.23, "O11": 0.17}, "reference_band_gap_eV": 0.71, "reference_energy_above_the_crystal_meV_per_atom": 31.1, "reference_structure": {"space_group": "Cmmm", "cell": {"a": 7.887, "b": 8.251, "c": 8.229}, "sites": [["Sr", "8n", 0, 0.2679, 0.2479], ["Sn", "4g", 0.2466, 0, 0], ["Sn", "4h", 0.2327, 0, 0.5], ["O", "2a", 0, 0, 0], ["O", "2b", 0.5, 0, 0], ["O", "2c", 0.5, 0, 0.5], ["O", "4e", 0.25, 0.25, 0], ["O", "4f", 0.25, 0.25, 0.5], ["O", "8o", 0.2523, 0, 0.2482]]}}, "ground_state": {"method": "r²SCAN", "program": "dft", "energy_above_hull_meV_per_atom": 76, "magnetic_order": "none"}, "notes_on_the_results": {"notes": ["The shifts of the crystal's sites run from the reference to the crystal, and are measured from the mean of the O atoms. The largest shift in any direction is 0.47 Å, of O.", "The path has a gap at every point that was calculated.", "Another reference, in space group P-1, lies 178 meV per atom above the crystal. It gives no polarisation, since it has no gap, or one under 0.15 eV, in r²SCAN (whose gaps are usually too narrow).", "The search went on to far references, which take a large shear, or a shift of over 1.2 Å for some atom or 0.56 Å as a root mean square. Their paths' values are printed only for comparison, since a real crystal may well not switch by so long a route.", "A far one, in space group P-1, lies 152 meV per atom above the crystal. Its unrelaxed path's barrier is 152 meV per atom, and it carries 22.4 μC/cm².", "A far one, in space group Cmmm, lies 187 meV per atom above the crystal. It gives no polarisation, since it has no gap, or one under 0.15 eV, in r²SCAN (whose gaps are usually too narrow)."]}, "run_times": {"this_property": ["r²SCAN relaxation, 11 runs (19 atoms): from 12 s (36 k-points, 6 steps) to 46 s (350 k-points, 3 steps) on 16 vCPUs (AMD EPYC), summing to 4.2 min.", "r²SCAN single point, 3 runs (19 atoms): from 11 s (150 k-points) to 24 s (288 k-points) on 16 vCPUs (AMD EPYC), summing to 59 s.", "r²SCAN single point with band energies, 6 runs (19 atoms): from 9 s (90 k-points, bands at 15 k-points) to 20 s (90 k-points, bands at 258 k-points) on 16 vCPUs (AMD EPYC), summing to 82 s.", "r²SCAN single point with band energies (19 atoms, 36 k-points, bands at 7 k-points): 13 s on 4 vCPUs (AMD EPYC).", "r²SCAN single point with Berry-phase polarisation, 16 runs (19 atoms, 144 k-points): 47 s to 1.9 min each on 16 vCPUs (AMD EPYC), summing to 20 min.", "The learned potential PET-OMat, screening of polarisation-switching paths (19 atoms, 2 paths): 14 s on 4 vCPUs (Intel Xeon).", "Together these used 7.1 vCPU-hours."]}}